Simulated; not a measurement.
{"formula": "Co2Fe3Cr(PO4)6", "space_group": "R3", "property": "magnetic ground state among collinear orders", "method": {"name": "r²SCAN+U (U = 2.3 eV on Co, 2.5 eV on Fe and 1 eV on Cr)", "program": "dft", "known_error": "On oxides and halides with a U in our tests, it told rightly whether a magnet has a net moment or is an antiferromagnet in 158 of 184, missed measured ordered moments by 0.3 μB on average, and gave an order to 10 of 11 that really have none. Its competing phases and elements may have used any of our builds. Put on one zero, their energies agreed within 0.13 meV per atom in nine of ten, but about one magnetic run in fifty ended in another state."}, "notes": ["The moments are spins alone, and a site's is that within a sphere whose radius is about 0.4 of its atom's shortest bond.", "A label such as Co1 counts that element's sites, in the structure's order.", "In our tests on oxides, the gap in r²SCAN with a U missed measured ones by 0.5 eV on average, and was about as often too wide as too narrow."], "caution": "Some of these results are doubtful; see the notes after them.", "structure": {"cell": {"a": 8.524, "c": 20.438}, "sites": [["Co", "3a", 0, 0, -0.0011], ["Co", "3a", 0, 0, 0.4995], ["Fe", "3a", 0, 0, 0.1422], ["Fe", "3a", 0, 0, 0.3543], ["Fe", "3a", 0, 0, 0.6417], ["Cr", "3a", 0, 0, 0.8551], ["P", "9b", 0.0393, 0.6698, 0.914], ["P", "9b", 0.0411, 0.3726, 0.4147], ["O", "9b", -0.0081, 0.7964, 0.3097], ["O", "9b", 0.0083, 0.1903, 0.81], ["O", "9b", 0.0106, 0.8377, 0.9194], ["O", "9b", 0.0246, 0.1867, 0.4265], ["O", "9b", 0.1444, 0.6827, 0.8529], ["O", "9b", 0.1459, 0.4643, 0.3539], ["O", "9b", 0.1649, 0.6816, 0.2396], ["O", "9b", 0.1662, 0.4811, 0.7405]], "relaxed_in": "r²SCAN+U (U = 2.3 eV on Co, 2.5 eV on Fe and 1 eV on Cr)", "starting_structure": "a calculated one from the Materials Project"}, "values": {"magnetic_order": "ferrimagnetic", "kind_of_order_is_decided_in_this_method": true, "net_moment_μB_per_formula_unit": 6.0, "magnetisation_T": 0.16, "site_moments_μB": {"Co1": 2.67, "Co2": -2.72, "Fe1": 3.98, "Fe2": 4.0, "Fe3": -3.99, "Cr": 1.54, "O1": 0.08, "O2": -0.06, "O5": 0.06, "O6": -0.08, "O7": -0.09, "O8": 0.05}, "list_of_orders": [{"order": "the ground state's order (spins opposed in none of the Co2–Fe3 pairs at 2.90 Å, none of the Co1–Fe1 pairs at 2.93 Å, none of the Co1–Cr pairs at 2.94 Å and all of the Co2–Fe2 pairs at 2.97 Å)", "energy_meV_per_magnetic_atom": -11.3}, {"order": "spins opposed in none of the Co2–Fe3 pairs at 2.90 Å, all of the Co1–Fe1 pairs at 2.93 Å, all of the Co1–Cr pairs at 2.94 Å and all of the Co2–Fe2 pairs at 2.97 Å", "energy_meV_per_magnetic_atom": -9.1}, {"order": "spins opposed in all of the Co2–Fe3 pairs at 2.90 Å, none of the Co1–Fe1 pairs at 2.93 Å, none of the Co1–Cr pairs at 2.94 Å and none of the Co2–Fe2 pairs at 2.97 Å", "energy_meV_per_magnetic_atom": -7.6}, {"order": "Co opposed to Fe and Cr (spins opposed in all of the Co2–Fe3 pairs at 2.90 Å, all of the Co1–Fe1 pairs at 2.93 Å, all of the Co1–Cr pairs at 2.94 Å and all of the Co2–Fe2 pairs at 2.97 Å)", "energy_meV_per_magnetic_atom": -2.8}, {"order": "parallel spins", "energy_meV_per_magnetic_atom": 0}, {"order": "Co and Fe opposed to Cr (spins opposed in none of the Co2–Fe3 pairs at 2.90 Å, none of the Co1–Fe1 pairs at 2.93 Å, all of the Co1–Cr pairs at 2.94 Å and none of the Co2–Fe2 pairs at 2.97 Å)", "energy_meV_per_magnetic_atom": 8.3}, {"order": "Co and Cr opposed to Fe (spins opposed in all of the Co2–Fe3 pairs at 2.90 Å, all of the Co1–Fe1 pairs at 2.93 Å, none of the Co1–Cr pairs at 2.94 Å and all of the Co2–Fe2 pairs at 2.97 Å)", "energy_meV_per_magnetic_atom": 8.8}]}, "ground_state": {"method": "r²SCAN+U", "program": "dft", "energy_above_hull_meV_per_atom": 41}, "notes_on_the_results": {"notes": ["By their coarse meshes of k-points, the list's energies can be several meV off.", "Spins are parallel out to 2.94 Å, and opposed in all of the Co2–Fe2 pairs at 2.97 Å.", "This is the lowest state found from 57 collinear starts. The list's distances and energies, per Co or Fe or Cr atom, are from rougher runs with fewer k-points, on the structure relaxed from parallel spins. With the two compared states relaxed and with the full k-points, this state lies 11.8 meV per Co or Fe or Cr atom below parallel spins. The list leaves out further states, from −6.9 up.", "The electrons with a U may settle in several states, and this is the lowest that a search found in this cell. The orbitals with a U have less symmetry than the starting structure, and the atoms were free to follow. A run that starts from free atoms' orbitals, with high parallel spins, ends instead in a metal. That lies 38 meV per atom above the lowest state that a search of the orbitals finds, with both on a starting guess that a learned potential had relaxed and DFT hadn't."]}}